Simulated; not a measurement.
{"formula": "Sc2IrGa3", "space_group": "P6_3/mmc", "property": "relaxed structure and formation energy", "method": {"name": "r²SCAN", "program": "dft", "known_error": "On alloys and other crystals with few anions or none in our tests, it missed measured formation enthalpies by 0.05 eV per atom and volumes by 1.5% on average. Its competing phases and elements may have used any of our builds. Put on one zero, their energies agreed within 0.13 meV per atom in nine of ten, but about one magnetic run in fifty ended in another state."}, "notes": ["A learned potential took the relaxation's first steps, and DFT finished it. No distortion of lower symmetry was looked for, except any that an order of spins or orbitals brings, so the crystal may be unstable against one.", "The values with spin–orbit coupling rest on a further run, with no atom moved. All the others leave it out.", "The hull is built from a list of measured and predicted phases of these elements, in the same method. Most of those were relaxed by a learned potential and then loosely by DFT, which in a few left the potential's cell as it was.", "In our tests the cohesive energies of 22 transition metals missed by 0.4 eV per atom on average, and a compound carries its elements' errors in proportion.", "The formation energy is relative to hcp Sc (ferromagnetic in r²SCAN, unlike the real metal; the moments lower that metal by about 40 meV per Sc atom), fcc Ir and α-Ga.", "Our list of phases has no other structure of this formula, so none was compared."], "caution": "Some of these results are doubtful; see the notes after them.", "structure": {"cell": {"a": 5.236, "c": 8.379}, "sites": [["Sc", "4f", "1/3", "2/3", 0.0534], ["Ir", "2a", 0, 0, 0], ["Ga", "6h", 0.831, 0.662, 0.25]], "relaxed_in": "r²SCAN", "before_relaxation": {"source": "a calculated one from the Open Quantum Materials Database", "space_group": "P6_3/mmc", "cell": {"a": 5.277, "c": 8.412}, "sites": [["Sc", "4f", "1/3", "2/3", 0.0526], ["Ir", "2a", 0, 0, 0], ["Ga", "6h", 0.8308, 0.6616, 0.25]]}}, "values": {"formation_energy_eV_per_atom": -0.831, "energy_above_hull_meV_per_atom": 24, "cohesive_energy_eV_per_atom": 4.78, "band_gap_eV": 0.0, "states_at_fermi_level_per_eV_per_atom": 0.16, "unenhanced_sommerfeld_coefficient_mJ_per_K2_per_mol_of_atoms": 0.37, "density_g_per_cm3": 8.2, "volume_Å3_per_atom": 16.58, "magnetic_order": "none", "formation_energy_with_spin_orbit_eV_per_atom": -0.829, "band_gap_with_spin_orbit_eV": 0.0, "states_at_fermi_level_with_spin_orbit_per_eV_per_atom": 0.19, "dimensions_of_bonding": 3, "is_polar": false, "nearest_neighbours_Å": {"Ga–Ga": 2.58, "Ir–Ga": 2.6, "Sc–Ga": 2.95}, "neighbours": {"Sc": "9 Ga (3 at 2.95 and 6 at 3.09 Å), 3 Ir at 3.06 Å and 4 Sc (3 at 3.15 and 1 at 3.30 Å)", "Ir": "6 Ga at 2.60 Å and 6 Sc at 3.06 Å [icosahedron]", "Ga": "4 Ga (2 at 2.58 and 2 at 2.66 Å), 2 Ir at 2.60 Å and 6 Sc (2 at 2.95 and 4 at 3.09 Å) [icosahedron]"}, "lowest_mixture_of_other_formulas": [{"formula": "Sc3IrGa5", "space_group": "P-62m", "share_of_atoms": 0.667, "formation_energy_eV_per_atom": -0.812, "structure_is_by_analogy": true}, {"formula": "Sc6Ir5Ga7", "space_group": "P6_3/mcm", "share_of_atoms": 0.333, "formation_energy_eV_per_atom": -0.943, "structure_is_from": "OQMD"}], "energy_above_that_mixture_meV_per_atom": 24}, "notes_on_the_results": {"notes": ["The states at the Fermi level are averaged over about 0.1 eV. Its bands overlap so little that this average may be what gives it most of them, so they and the Sommerfeld coefficient are only rough.", "The relaxed crystal is itself among the listed phases, one from OQMD.", "No lower state came from starting with parallel or opposed spins.", "It has no gap, as the valence and conduction bands overlap, by at least 0.16 eV.", "With spin–orbit coupling it has no gap, as the valence and conduction bands overlap by at least 0.15 eV. Without it there is none, as they overlap by at least 0.16 eV. The two overlaps come from different k-points, so a change in them needn't all be the coupling's.", "Its bands, in r²SCAN, touch or overlap only slightly, and that functional can close a real gap."]}, "run_times": {"relaxation_and_ground_state": ["The learned potential PET-MAD, first guess at the structure, which DFT may not use (12 atoms): 12 s on 4 vCPUs (AMD EPYC).", "r²SCAN single point, 10 runs (12 atoms): from 10 s to 23 s (both of those: 245 k-points, spin-polarised, light settings) on 4 vCPUs (AMD EPYC), summing to 2.5 min.", "r²SCAN single point, 2 runs (24 atoms, 120 k-points, spin-polarised, light settings): 17 to 24 s each on 16 vCPUs (AMD EPYC).", "r²SCAN relaxation (12 atoms, 245 k-points, 6 steps): 10 s on 16 vCPUs (AMD EPYC).", "r²SCAN single point with band energies, 2 runs (12 atoms, 320 k-points): 9 s (bands at 319 k-points) and 14 s (bands at 125 k-points) on 16 vCPUs.", "r²SCAN single point with band energies (12 atoms, 320 k-points, bands at 20 k-points): 16 s on 4 vCPUs (AMD EPYC).", "r²SCAN single point with density of states (12 atoms, 144 k-points, 1,152-point k-mesh for the density of states): 20 s on 4 vCPUs (AMD EPYC).", "r²SCAN+SOC single point with density of states (12 atoms, 144 k-points, 1,152-point k-mesh for the density of states): 25 s on 16 vCPUs (AMD EPYC).", "r²SCAN+SOC single point with band energies (12 atoms, 144 k-points, bands at 13 k-points): 14 s on 16 vCPUs (AMD EPYC).", "Together these used 43 vCPU-minutes."]}}